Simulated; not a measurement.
{"formula": "Ac3NpO7", "space_group": "Cmcm", "property": "band gap", "method": {"name": "HSE06, without phonons or spin–orbit coupling", "program": "dft", "known_error": "We have no test on such magnets, and in our tests on four magnetic dioxides of actinides HSE06 missed the measured gap by 0.3 eV on average."}, "notes": ["Spin–orbit coupling, which is left out, splits a partly filled f shell, and may change this gap markedly.", "Coordinates of k are in the reciprocal axes of the conventional cell.", "The remaining notes are on the crystal's structure and ground state.", "A partly filled 5f shell has several states in r²SCAN, and a calculation can end in one that is up to 0.1 eV per atom above the lowest, with another gap and another ranking of the magnetic orders.", "The ground state's moments on neptunium are the spins alone, without the orbital moments that spin–orbit coupling brings. The real moments on neptunium, and their order, may be quite different, or they may vanish.", "r²SCAN puts the filled 5f levels of neptunium too high and the empty ones too low, so the real gap may be much wider than r²SCAN's, as it was by 1.5 to 2 eV in our tests of three dioxides.", "r²SCAN can choose the wrong magnetic order, or give one to a crystal that really has none."], "caution": "The crystal's structure or ground state is in some doubt; see the notes after the results.", "values": {"band_gap_eV": 3.11, "gap_type": "direct", "valence_top_at": "zone-boundary point k = (0, 1, 0)", "conduction_bottom_at": "zone-boundary point k = (0, 1, 0)", "least_direct_gap_eV": 3.11, "band_gap_with_spin_orbit_eV": null}, "structure": {"cell": {"a": 8.074, "b": 11.535, "c": 8.284}, "sites": [["Ac", "4a", 0, 0, 0], ["Ac", "8g", 0.2344, 0.2651, 0.25], ["Np", "4b", 0, 0.5, 0], ["O", "4c", 0, 0.1325, 0.25], ["O", "4c", 0, 0.4259, 0.25], ["O", "4c", 0, 0.8711, 0.25], ["O", "16h", 0.1964, 0.3797, 0.5266]], "relaxed_in": "r²SCAN", "starting_structure": "a calculated one from the Alexandria database"}, "ground_state": {"method": "r²SCAN", "program": "dft", "energy_above_hull_meV_per_atom": 0, "band_gap_eV": 1.07, "band_gap_with_spin_orbit_eV": 1.01, "magnetic_order": "ferromagnetic", "kind_of_order_is_decided_in_this_method": false}, "notes_on_the_results": {"notes": ["Both edges belong to the majority spin.", "HSE06 with spin–orbit coupling isn't set up here for magnets. The change that the coupling makes in r²SCAN would leave a gap of 3.04 eV, but what it does to this partly filled shell there needn't hold in HSE06.", "The remaining notes are on the crystal's structure and ground state.", "The magnetic order is undecided, since the lowest states are too close to rank with confidence.", "The gap depends on the order: in r²SCAN and on the same k-points, another state, with opposed spins and no net moment, has a gap that is 0.11 eV wider."]}, "run_times": {"this_property": ["HSE06 single point with band energies, 2 runs (22 atoms, 8 k-points, bands at 3 k-points, spin-polarised): 3.8 to 4.2 min each on 32 vCPUs (Intel Xeon).", "PBEsol+U single point, 2 runs (22 atoms, 8 k-points, spin-polarised): 37 to 43 s each on 4 vCPUs (Intel Xeon).", "PBEsol+U search for the lowest filling of the orbitals (22 atoms, 8 k-points, spin-polarised, light settings): 3.6 min on 4 vCPUs (Intel Xeon).", "Together these used 4.6 vCPU-hours."]}}